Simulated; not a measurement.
{"material": "A free film of monoclinic (P2₁/c) HfO2 with (110) faces, 7 layers of cations thick, at its crystal's own lattice, bare", "series": ["A free film of monoclinic (P2₁/c) HfO2 with (110) faces, at its crystal's own lattice, bare. What changes is the thickness.", "A free film of HfO2 with faces that come from the fluorite cube's {110}, 7 layers of cations thick, at its crystal's own lattice, bare. What changes is the phase and its face.", "A free film of a compound in the phase monoclinic (P2₁/c) with (110) faces, 7 layers of cations thick, at its crystal's own lattice, bare. What changes is the compound."], "method": "Plane-wave PAW DFT in VASP 6.6.1, with static nuclei and a 600 eV cutoff, on a neutral periodic film of Hf14O28 with 14 Å of vacuum and a dipole correction. It was cut from the crystal's r²SCAN+rVV10 structure (indexed on a cell of 5.087, 5.183 and 5.249 Å at 90.0°, 99.3° and 90.0°), with a face of 5.249 × 7.262 Å at 96.5°. Energies are on a 2×1 k-mesh that is shifted off Γ. Levels are on a 2×2 one with Γ, which can miss a band's edge, and so are HSE06's energies, as differences from r²SCAN+rVV10's. One-shot HSE06 is HSE06's energy and levels on r²SCAN+rVV10's orbitals, without self-consistency. There is no vibrational energy, substrate or electrode. The learned potential PET-MAD, with an electrostatic term of ours, relaxed 474 arrangements of a face on 1 cut between the layers of cations, with the inside held, and then 18 whole films. With its steps, r²SCAN+rVV10 relaxed 2 structures, and this is the lowest that keeps the phase. The others ended +0.15 eV from it. No larger cell was searched, and no other phase unless the film fell into it. Every atom was free, with no symmetry. The other functionals' values are single points on that structure and on its crystal's. By our own marks, a film keeps its phase if at most a twentieth of its middle layers' bonds break, as few are new, and as vectors they lie within 0.42 Å of the crystal's on average. A bond that moves by over 1.2 Å counts as broken.", "known_errors": ["r²SCAN+rVV10's bare surface energies, as means over Wulff shapes, against 17 measured on oxides, nearly all by calorimetry on powders: 28% off on average (our mark is 25%), and 7 are too large in size; the changes between them are 79% off (mark 50%), and 37 of 49 go the right way. This missed our marks. The measurements disagree too: monoclinic ZrO2 has 3.45 J/m² by its heat of solution (Radha et al., 2009), and 1.93 by that of adsorbing water (Drazin and Castro, 2015).", "r²SCAN+rVV10's shifts of the outer atoms, against 18 from diffraction on TiO2, Al2O3, MgO and ZnO: 64% off on average (our mark is 40%), and 12 are too large in size; 16 of 18 have the right sign. This missed our marks.", "The crystals' ionisation energies in HSE06, one-shot or self-consistent, against 9 from photoemission on oxides and GaN: 7% off on average (our mark is 10%), and 3 are too large in size; the changes between them are 71% off (mark 50%), and 24 of 27 go the right way. This missed our marks.", "A search with twice the effort, from another seed, found a lower form, by over 0.02 J/m², in 0 of 40 bare films that keep their phase. The largest gain was 0.00 J/m², or 0% of their mean surface energy.", "The records give the forms so found, but a film with no such start may have missed as much.", "In PBEsol, Quantum ESPRESSO's energies for each area differ from VASP's by 1.1% on average, in 82 of our bare films.", "On average over the 348 of our bare HfO2 films that had both, one-shot HSE06 differs from self-consistent HSE06 by 0.3% in the energy for each area, +0.05 eV (+0.6%) in the ionisation energy and +0.13 eV (+2.5%) in the gap.", "Another code, our DFT code, with its own PAW files, puts the polar, antipolar and tetragonal crystals' r²SCAN+rVV10 energies over the monoclinic's within 2.1 meV per cation of VASP's, and within 3.5%."], "thickness_at_the_crystal's_density_nm": 1.26, "r²SCAN+rVV10_phase": "Of the 67 bonds that its middle has as cut, it has broken 0, and it has made 0 new. As vectors they lie 0.09 Å from the crystal's. The coordination there is 6.7. So it keeps its phase.", "energies": {"about": "The film's energy over that of its crystal, for the area of its two faces, so it's their mean.", "surface_energy_J_per_m2": {"r²SCAN+rVV10": 2.087, "r²SCAN": 1.845, "PBEsol": 1.725, "LDA": 1.954, "one-shot HSE06": 1.705, "HSE06": 1.699, "spread_as_percent_of_the_main_value": 19}, "the_compound's_usual_phase": "monoclinic (P2₁/c)", "the_film's_energy_over_that_phase's_crystal_meV_per_cation": {"r²SCAN+rVV10": 704.9, "r²SCAN": 623.1, "PBEsol": 582.5, "LDA": 660.0, "one-shot HSE06": 575.6, "HSE06": 573.7}}, "r²SCAN+rVV10_stress": {"about": "The film's stress beyond its crystal's, as the mean of its two faces. It's positive where a face would shrink, and x is along the cell's first axis.", "surface_stress_N_per_m": {"xx": -0.57, "yy": 4.49, "xy": 0.03}}, "levels_eV": {"the_top's_vacuum_over_the_bottom's": {"r²SCAN+rVV10": 0.06, "r²SCAN": 0.06, "PBEsol": 0.07, "LDA": 0.06, "HSE06": 0.06}, "about_the_edges": "Against the vacuum beside each face. The film's own edges are its last filled and first empty levels, wherever in the film they lie. The crystal's edges are those of the bulk, placed by the mean potential at the middle layers' cations, so they leave out surface states and confinement.", "the_film's_own_edges": {"r²SCAN+rVV10": {"top": {"ionisation_energy": 5.73, "electron_affinity": 1.82}, "bottom": {"ionisation_energy": 5.67, "electron_affinity": 1.76}, "gap": 3.9}, "one-shot HSE06": {"top": {"ionisation_energy": 6.49, "electron_affinity": 1.56}, "bottom": {"ionisation_energy": 6.44, "electron_affinity": 1.51}, "gap": 4.93}, "HSE06": {"top": {"ionisation_energy": 6.41, "electron_affinity": 1.62}, "bottom": {"ionisation_energy": 6.36, "electron_affinity": 1.56}, "gap": 4.79}}, "the_crystal's_edges": {"r²SCAN+rVV10": {"top": {"ionisation_energy": 6.27, "electron_affinity": 1.71}, "bottom": {"ionisation_energy": 6.21, "electron_affinity": 1.66}, "gap": 4.56}, "one-shot HSE06": {"top": {"ionisation_energy": 7.0, "electron_affinity": 1.25}, "bottom": {"ionisation_energy": 6.95, "electron_affinity": 1.19}, "gap": 5.75}, "HSE06": {"top": {"ionisation_energy": 6.93, "electron_affinity": 1.28}, "bottom": {"ionisation_energy": 6.88, "electron_affinity": 1.22}, "gap": 5.65}}}, "r²SCAN+rVV10_structure": {"about": "Coordinations are Hoppe's effective ones, with their weighted bond lengths. An anion's charge is Bader's, with its hydrogens'. A face's anions are those down to 1.2 Å under its outer layer of cations.", "space_group_within_0.05_A": "P1", "its_cut_leaves_two_like_faces": false, "the_crystal": {"coordination": 6.8, "bond_A": 2.125, "bader_charge_e": 2.65, "anions": ["4 O on 3 cations at 2.08 Å, -1.30 e", "4 O on 4 cations at 2.19 Å, -1.35 e"]}, "layers_of_cations_from_the_top": {"coordination": [4.5, 6.6, 6.7, 6.7, 6.8, 6.5, 5.3], "bond_A": [2.039, 2.137, 2.125, 2.125, 2.118, 2.123, 2.063], "bader_charge_e": [2.57, 2.64, 2.66, 2.65, 2.65, 2.64, 2.58]}, "spacings_between_them_A": [1.833, 1.643, 2.068, 1.476, 2.233, 1.269], "their_changes_from_the_crystal's_percent": [-12.8, 9.3, -1.6, -1.8, 6.2, -15.6], "each_face's_anions_and_any_foreign_ones_inside": {"top": ["2 O on 2 cations at 2.01 Å, -1.26 e", "2 O on 3 cations at 2.16 Å, -1.34 e"], "bottom": ["1 O on 2 cations at 1.98 Å, -1.25 e", "4 O on 3 cations at 2.10 Å, -1.31 e"]}, "cell_A": [[5.249, 0.0, 0.0], [-0.822, 7.215, 0.0], [0.0, 0.0, 25.7]], "fractional_positions": {"O": "0.7070 0.2260 0.7283; 0.9022 0.7395 0.6965; 0.4281 0.7476 0.6937; 0.2653 0.3677 0.6934; 0.9703 0.0498 0.6377; 0.4642 0.0389 0.6369; 0.6453 0.4168 0.6305; 0.1483 0.5350 0.6032; 0.8140 0.7618 0.5853; 0.3299 0.8622 0.5570; 0.9822 0.2443 0.5529; 0.4863 0.2588 0.5495; 0.5518 0.5589 0.4969; 0.0525 0.5642 0.4950; 0.7006 0.9478 0.4914; 0.2144 0.0465 0.4656; 0.9060 0.2828 0.4407; 0.4210 0.3700 0.4153; 0.0595 0.7610 0.4126; 0.5629 0.7757 0.4090; 0.6439 0.0799 0.3582; 0.1368 0.0680 0.3538; 0.7685 0.4862 0.3511; 0.2824 0.5561 0.3285; 0.0143 0.7970 0.2867; 0.5362 0.8878 0.2774; 0.1403 0.2768 0.2744; 0.6666 0.2933 0.2717", "Hf": "0.6178 0.4823 0.7026; 0.7026 0.9777 0.6945; 0.1668 0.7929 0.6343; 0.2527 0.2790 0.6201; 0.6953 0.0141 0.5675; 0.7963 0.4950 0.5590; 0.2502 0.3191 0.4859; 0.3320 0.7943 0.4797; 0.7769 0.5359 0.4292; 0.8725 0.0058 0.4215; 0.3407 0.8355 0.3420; 0.4187 0.3038 0.3350; 0.8585 0.0527 0.2917; 0.9553 0.5102 0.2865"}}, "run_times": ["a crystal's r²SCAN+rVV10 relaxation in VASP, with steps from PET-MAD (12 atoms): 473 s on 16 vCPUs (AMD EPYC).", "a search of the faces with the learned potential PET-MAD, 2 runs (42 atoms): 131 to 420 s each on 16 vCPUs (Intel Xeon).", "a film's r²SCAN+rVV10 relaxation in VASP, with steps from PET-MAD, 2 runs (42 atoms): 312 to 363 s each on 16 vCPUs (AMD EPYC, Intel Xeon).", "a film's single points in VASP, in r²SCAN+rVV10, r²SCAN, PBEsol and the LDA, with Bader's charges by critic2 (42 atoms): 408 s on 16 vCPUs (AMD EPYC).", "a film's one-shot HSE06 single point in VASP, after one in r²SCAN+rVV10 (42 atoms): 592 s on 16 vCPUs (AMD EPYC).", "a film's HSE06 single point in VASP, after one in r²SCAN+rVV10 (42 atoms): 4,532 s on 32 vCPUs (AMD EPYC).", "a crystal's single points in VASP, in r²SCAN+rVV10, r²SCAN, PBEsol and the LDA, with Bader's charges by critic2 (12 atoms): 161 s on 8 vCPUs (AMD EPYC).", "a crystal's one-shot HSE06 single point in VASP, after one in r²SCAN+rVV10, 2 runs (12 atoms): 135 to 168 s each on 8 vCPUs (AMD EPYC).", "a crystal's HSE06 single point in VASP, after one in r²SCAN+rVV10, 2 runs (12 atoms): 583 to 1,142 s each on 32 vCPUs (AMD EPYC).", "a crystal's single points in VASP, in r²SCAN+rVV10, r²SCAN, PBEsol and the LDA, with Bader's charges by critic2 (12 atoms): 176 s on 16 vCPUs (AMD EPYC)."]}